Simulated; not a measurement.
{"formula": "La2CoGeO6", "space_group": "R-3", "property": "magnetic ground state among collinear orders", "method": {"name": "r²SCAN+U (U = 2.3 eV on Co)", "program": "dft", "known_error": "On oxides and halides with a U in our tests, it told rightly whether a magnet has a net moment or is an antiferromagnet in 158 of 184, missed measured ordered moments by 0.3 μB on average, and gave an order to 10 of 11 that really have none. Its competing phases and elements may have used any of our builds. Put on one zero, their energies agreed within 0.13 meV per atom in nine of ten, but about one magnetic run in fifty ended in another state."}, "notes": ["The moments are spins alone, and a site's is that within a sphere whose radius is about 0.4 of its atom's shortest bond.", "In our tests on oxides, the gap in r²SCAN with a U missed measured ones by 0.5 eV on average, and was about as often too wide as too narrow."], "caution": "Some of these results are doubtful; see the notes after them.", "values": {"magnetic_order": "antiferromagnetic", "kind_of_order_is_decided_in_this_method": true, "net_moment_μB_per_formula_unit": 0.0, "site_moments_μB": {"Co": [2.6, -2.6], "O": [0.03, -0.03]}, "list_of_orders": [{"order": "the ground state's order (spins opposed in 2/3 of the Co–Co pairs at 5.49 Å)", "energy_meV_per_magnetic_atom": -7.3}, {"order": "spins opposed in all of the Co–Co pairs at 5.49 Å", "energy_meV_per_magnetic_atom": -6.7}, {"order": "spins opposed in 1/3 of the Co–Co pairs at 5.49 Å", "energy_meV_per_magnetic_atom": -4.7}, {"order": "parallel spins", "energy_meV_per_magnetic_atom": 0}]}, "structure": {"cell": {"a": 5.563, "c": 13.357}, "sites": [["La", "6c", 0, 0, 0.2515], ["Co", "3a", 0, 0, 0], ["Ge", "3b", 0, 0, 0.5], ["O", "18f", 0.0189, 0.4431, 0.2474]], "relaxed_in": "r²SCAN+U (U = 2.3 eV on Co)", "starting_structure": "a calculated one from the Alexandria database"}, "ground_state": {"method": "r²SCAN+U", "program": "dft", "energy_above_hull_meV_per_atom": 0}, "notes_on_the_results": {"notes": ["By their coarse meshes of k-points, the list's energies can be several meV off.", "Spins are opposed in 2/3 of the Co–Co pairs at 5.49 Å and in 2/3 at 5.56 Å. The spins form alternating (012) layers, 3.9 Å apart.", "This is the lowest state found from five collinear starts. The list's distances and energies, per Co, are from rougher runs with fewer k-points, on the structure relaxed from parallel spins. With the full k-points, and relaxed only where that promised a gain, this state lies 7.2 meV per Co below parallel spins. Relaxing this order promised next to no gain, so its structure is the one to which the parallel start relaxed. The list leaves out the state without moments, which lies at +2112.", "The electrons with a U may settle in several states, and this is the lowest that a search found in this cell."]}}